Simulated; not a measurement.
{"formula": "CuAu3ZnGa", "space_group": "P2_1/m", "property": "optical response and colour of a metal", "method": {"name": "r²SCAN", "program": "dft", "known_error": "In our tests on 21 metals, its reflectance near 633 nm missed the measured one by 4 percentage points in the median, but by 19 to 28 in copper, TiN and AuAl₂, and in an earlier test by 38 in VN."}, "notes": ["The spectrum is that of independent particles, without local fields or spin–orbit coupling. The free electrons' damping isn't calculated, but taken as 0.1 eV. The transitions between bands are smeared by 0.1 eV, and their lifetimes, which would smooth peaks and dips, are left out.", "A reflectance is a flat surface's at normal incidence, and the colour is that of its mirror reflection in daylight. They and ε are means over polarisations. The film is free-standing and has that mean ε, and the sunlight is AM1.5G. The sphere is far smaller than the wavelength, and a value for a range is a mean over photon energy.", "r²SCAN puts the filled d bands of Au too high, so any transitions from them begin too low, in a true metal by some tenths of an eV.", "The lowest plasmon is taken as the first energy at which ε₁ rises through zero with an ε₂ under 2, or under 5 if that zero is sharp."], "values": {"unscreened_plasma_energy_of_free_electrons_eV": 6.31, "least_unscreened_plasma_energy_over_polarisations_eV": 6.12, "polarisation_of_plasmon_and_onset": "none, as they are those of the mean ε", "lowest_plasmon_eV": null, "interband_onset_eV": null, "reflectance_percent": {"450 nm": 66, "550 nm": 72, "633 nm": 74, "650 nm": 75}, "permittivity_at_633_nm": {"ε1": -18, "ε2": 17}, "interband_ε2": {"0.5 eV": 98, "0.75 eV": 75, "1 eV": 56, "1.25 eV": 34, "1.5 eV": 25, "2 eV": 16, "3 eV": 8.9, "5 eV": 5.0}, "plasmonic_quality_−ε1/ε2_at_633_nm": 1.0, "colour_CIELAB": {"L*": 88, "a*": 0, "b*": 5, "C*": 5}, "sunlight_absorbed_by_an_opaque_piece_percent": 24, "daylight_through_a_10_nm_film_percent": 24, "width_of_hyperbolic_range_eV": 0.0, "absorption_of_a_small_sphere_in_water_um2_per_um3": {"400 to 700 nm": 16, "700 to 1350 nm": 2.6}, "mean_interband_ε2_from_800_to_2500_nm": 54}, "structure": {"cell": {"a": 6.523, "b": 3.715, "c": 8.463, "beta": 112.57}, "sites": [["Cu", "2e", -0.0049, 0.25, 0.3938], ["Au", "2e", 0.2863, 0.25, 0.18], ["Au", "2e", 0.674, 0.25, 0.0794], ["Au", "2e", 0.6805, 0.25, 0.5378], ["Zn", "2e", 0.3447, 0.25, 0.6918], ["Ga", "2e", 0.0179, 0.25, 0.8385]], "relaxed_in": "r²SCAN", "starting_structure": "a calculated one from the Alexandria database"}, "ground_state": {"method": "r²SCAN", "program": "dft", "energy_above_hull_meV_per_atom": 49, "magnetic_order": "none"}, "notes_on_the_results": {"notes": ["The free electrons' plasma energy is 6.31 eV (6.5 at 53° from c, 6.3 along b and 6.1 at 30° from a). The mean ε₁ first rises through zero at 10.69 eV, but with an ε₂ of 2.2 that is too damped to count as a plasmon. With such a loss a zero counts only if its width is under a fifth of its energy, and this one's width is more than that energy. The mean ε has no plasmon up to 22 eV.", "The mean ε₂ of the transitions between bands is already over 1 at 0.3 eV, the lowest energy that is looked at, so no onset is given.", "At 633 nm, depending on the polarisation, the reflectance runs from 69 to 77%, a contrast of 8 points.", "The absorption of a small sphere of it in water has no strong, clear peak between 0.5 and 5 eV, but rises to 93 μm² per μm³ by 5 eV. The sphere's plasmon needs ε₁ near −3.5 and a small ε₂."]}, "run_times": {"this_property": ["r²SCAN single point with independent-particle optics (12 atoms, 320 k-points, 161 bands, k·p interpolation between the k-points): 37 s on 16 vCPUs (AMD EPYC)."]}}